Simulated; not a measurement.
{"formula": "WIrB4", "space_group": "P-6m2", "property": "Bader charges", "method": {"name": "r²SCAN, with Bader's analysis of the density", "program": "our DFT code", "known_error": "In our tests on over 100 crystals, our DFT code's and VASP's mean charges of an element differed by 0.01 e in the median, and by about 0.3 e at most, in perchlorates, where our DFT code's match a calculation with all the electrons."}, "notes": ["Sites are numbered by element in the order of the structure's list, and are given only where an element's atoms differ by 0.05 e or more.", "A Bader charge is not an oxidation state: in a salt it's usually smaller, and in an alloy it also counts how the atoms share the space.", "Our own script averages the atoms' charges, and gives any maximum of the density on a bond between two like atoms of a non-metal or metalloid to those atoms.", "Electrons between the atoms, as in an electride, count as an atom's unless the density has a maximum there.", "The values leave out spin–orbit coupling."], "values": {"mean_charges_e": {"W": 1.0, "Ir": -0.14, "B": -0.21}, "charges_of_unlike_sites_e": {"B1": -0.05, "B2": -0.38}, "mean_basin_volumes_Å3": {"W": 12.6, "Ir": 14.9, "B": 7.2}}, "structure": {"cell": {"a": 2.954, "c": 7.444}, "sites": [["W", "1a", 0, 0, 0], ["Ir", "1d", "1/3", "2/3", 0.5], ["B", "2g", 0, 0, 0.2965], ["B", "2h", "1/3", "2/3", 0.2052]], "relaxed_in": "r²SCAN", "starting_structure": "a calculated one, made by putting other elements into a structure from the Materials Project or the Crystallography Open Database and relaxing it with the learned potential PET-OMat"}, "ground_state": {"method": "r²SCAN", "program": "our DFT code", "energy_above_hull_meV_per_atom": 59, "magnetic_order": "none"}, "run_times": {"this_property": ["Our DFT code, r²SCAN single point with Bader charges (6 atoms, 2,023 k-points): 18 s on 4 vCPUs (AMD EPYC)."]}}